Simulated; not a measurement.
{"formula": "Sc2ZrGaN", "space_group": "P4/mmm", "property": "plasma frequency and Fermi velocity", "method": {"name": "r²SCAN", "program": "The DFT code and BoltzTraP2 26.3.1", "known_error": "In our tests on 28 metals, its plasma frequencies missed the measured ones by 13% in the median and were mostly too high, most of all in the magnets Fe and FeSn, at 1.7 and 2.6 times the measured."}, "notes": ["BoltzTraP2 interpolated the bands from 231 irreducible k-points. The sums over the Fermi surface are at 300 K, without spin–orbit coupling. The plasma frequency is Drude's, unscreened. All electrons are taken to have one mean free path λ, which isn't calculated. Correlations that make electrons heavier are left out."], "structure": {"cell": {"a": 4.356, "c": 4.442}, "sites": [["Sc", "2e", 0, 0.5, 0.5], ["Zr", "1a", 0, 0, 0], ["Ga", "1c", 0.5, 0.5, 0], ["N", "1b", 0, 0, 0.5]], "relaxed_in": "r²SCAN", "starting_structure": "a calculated one from the Alexandria database"}, "values": {"plasma_frequency_eV": 3.75, "rms_fermi_velocity_1e5_m_per_s": 4.48, "resistivity_times_mean_free_path_1e-16_ohm_m2": 15.8, "lowest_plasma_frequency_eV": 3.56, "highest_plasma_frequency_eV": 4.11, "resistivity_times_mean_free_path_along_best_axis_1e-16_ohm_m2": 14.0, "resistivity_times_mean_free_path_along_worst_axis_1e-16_ohm_m2": 17.0}, "ground_state": {"method": "r²SCAN", "program": "dft", "energy_above_hull_meV_per_atom": 67, "magnetic_order": "none"}, "notes_on_the_results": {"notes": ["The plasma frequency is 3.56 eV in the ab plane and 4.11 along c, with a root mean square of 3.75. On their own k-mesh, these sums have 0.45 states per eV and atom at the Fermi level.", "The resistivity times λ is 17.0 × 10⁻¹⁶ Ω m² in the ab plane and 14.0 along c, with a harmonic mean of 15.8."]}, "run_times": {"this_property": ["r²SCAN single point with band energies, 3 runs (5 atoms, 588 k-points): from 8 s (bands at 100 k-points) to 13 s (bands at 320 k-points) on 4 vCPUs (AMD EPYC), summing to 30 s.", "BoltzTraP2, band interpolation and Boltzmann transport, 2 runs (5 atoms, 3 bands): 4 s (100 irreducible k-points) and 4 s (231 irreducible k-points) on 4 vCPUs (Intel Xeon).", "Together these used 2.5 vCPU-minutes."]}}